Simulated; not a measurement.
{"formula": "KCdSb", "space_group": "P4/nmm", "property": "point defect", "of": {"defect": "interstitial H"}, "method": {"name": "HSE06 supercell at one k-point, with the atoms held where r²SCAN+rVV10 left them after a search in PBEsol, and corrected for its size", "program": "VASP 6.6.1, with our DFT code for the band gap and the permittivities, and pydefect 0.10.1 for the correction", "known_error": "Hydrogen's levels were 0.09 eV from measured ones on average in eight semiconductors; those tests had no host whose gap r²SCAN closes."}, "notes": ["A shallow level's depth isn't the hybrid's own, since the model takes its mass and permittivity from the study in r²SCAN.", "The remaining notes are on the crystal's structure and ground state.", "A real form can lie above another if it is made at high pressure or temperature. DFT can also misrank two forms, as r²SCAN puts rutile above anatase, and hcp Co above bcc."], "caution": "Some of these results are doubtful; see the notes after them.", "values": {"host_band_gap_eV": 0.37, "stable_charges": [1, 0], "transition_levels": [{"charges": "+1/0", "above_valence_band_eV": 0.36, "below_conduction_band_eV": 0.01, "kind": "shallow donor"}]}, "structure": {"origin_choice": 2, "cell": {"a": 4.786, "c": 8.218}, "sites": [["K", "2c", 0.25, 0.25, 0.3431], ["Cd", "2a", 0.75, 0.25, 0], ["Sb", "2c", 0.25, 0.25, 0.7877]], "relaxed_in": "r²SCAN+rVV10", "starting_structure": "a calculated one from the Materials Project"}, "ground_state": {"method": "r²SCAN+rVV10", "program": "our DFT code", "energy_above_hull_meV_per_atom": 6, "magnetic_order": "none"}, "notes_on_the_results": {"notes": ["Charges from +1 to −1 were calculated, in a supercell of 48 atoms whose images lie 12.6 Å apart. There, at one mean-value k-point, away from Γ, VASP relaxed ten defect structures with PBEsol, and then, with r²SCAN+rVV10, the best at each charge that the defect held. A relaxation stops, often at its first step in the second functional, once it is predicted to gain under 4 meV more in the first or 8 meV in the second, and that gain is counted. One that runs out of steps may have up to 50 meV left. The size correction (after Kumagai and Oba) uses a static permittivity of 9.7 to 19.0 by axis, from our DFT code's perturbation theory with r²SCAN. That functional gives this crystal a direct gap of only 0.08 eV, so the permittivity is a rough one, from a coarse k-mesh that avoids the points of high symmetry.", "VASP then ran HSE06 on three of the defect's structures and on the perfect cell, with the atoms held. Those are the states that were stable in r²SCAN or might become so, and the hybrid hasn't tested any other charge. The valence-band top is the perfect cell's highest level, moved by r²SCAN's step from its k-point to the true top, and the gap of 0.4 eV is HSE06's by our DFT code. Spin–orbit coupling is left out, and may narrow that gap by up to a few tenths of an eV.", "As the Fermi level rises through the gap, the defect's charge goes from +1 to 0. (+1/0) is shallow: no deeper state of its electron was found, and a hydrogen-like model with a calculated band mass of 0.19 free-electron masses binds it by roughly 0.011 eV. No negative state was found to be stable in the gap (though the crossing (+1/−1) lies only 0.14 eV inside the conduction band).", "Counting from the valence-band top, the study from r²SCAN+rVV10's energies, in the same gap, has (+1/0) shallow, about 0.011 eV from the conduction-band bottom by a hydrogen-like model.", "At a charge of +1, it has 1 Sb at 1.80 Å.", "Only its likeliest places were calculated, so a lower one may have been missed. With so narrow a gap in r²SCAN the bands are far from parabolic, so the band mass is rough, and so is a shallow level's depth. Only the nearest neighbours are listed, so longer bonds may be left out.", "In r²SCAN+rVV10 the crystal's bands meet or nearly do, so its step to the valence-band top is rough.", "The remaining notes are on the crystal's structure and ground state.", "The crystal lies 6 meV per atom above another structure of this formula, one built by analogy with a form of NaCdSb, in space group Pnma.", "In r²SCAN+rVV10, a gap as narrow as this crystal's is often half the real one, or less."]}, "run_times": {"this_property": ["Our DFT code, r²SCAN single point, 2 runs (6 atoms): 9 s (75 k-points) and 17 s (486 k-points) on 4 vCPUs.", "Our DFT code, r²SCAN single point with band energies, 4 runs (6 atoms, 256 k-points): from 11 s (bands at 4 k-points) to 20 s (bands at 126 k-points) on 4 vCPUs (AMD EPYC), summing to 58 s.", "Our DFT code, HSE06 single point with band energies, 6 runs (6 atoms, 72 k-points): from 50 s (bands at 3 k-points) to 77 s (bands at 6 k-points) on 16 vCPUs (AMD EPYC), summing to 6.1 min.", "Our DFT code, r²SCAN single point with band energies (6 atoms, 108 k-points, bands at 4 k-points): 6 s on 4 vCPUs (AMD EPYC).", "Our DFT code, r²SCAN DFPT permittivity and Born charges with their ground state (6 atoms, 75 k-points): 4.0 min on 4 vCPUs (AMD EPYC).", "Our DFT code, r²SCAN DFPT Γ-point phonons with their ground state (6 atoms, 75 k-points): 8.1 min on 4 vCPUs (AMD EPYC).", "pydefect, finite-size charge corrections, 12 runs: 1 to 2 s each on 4 vCPUs, summing to 23 s.", "Its runs, timed or not, include those on the perfect crystal, and the semilocal search for the defect's structures."]}}